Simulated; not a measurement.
{"formula": "KLu(SO4)2", "space_group": "R-3", "property": "effective masses", "method": {"name": "r²SCAN without spin–orbit coupling or phonons, as the bare bands' conductivity masses, averaged over each edge's carriers at 300 K", "program": "The DFT code and BoltzTraP2 26.3.1", "known_error": "We have no test on bands as narrow as its holes', whose masses depend strongly on the functional, and whose real carriers often hop as small polarons, while in our tests the electrons' masses of 12 semiconductors were 8% off HSE06's."}, "notes": ["A carrier's mass is the harmonic mean over directions.", "The distance to the next band is the least at one k-point, among the states within 0.1 eV of the edge.", "r²SCAN puts lutetium's filled 4f level too high, so it may form the valence top here or mix into it, where a real crystal's doesn't.", "The remaining notes are on the crystal's structure and ground state.", "The gap in r²SCAN is typically 20 to 30% too narrow, by our tests."], "structure": {"cell": {"a": 5.059, "c": 23.001}, "sites": [["K", "3a", 0, 0, 0], ["Lu", "3b", 0, 0, 0.5], ["S", "6c", 0, 0, 0.2464], ["O", "6c", 0, 0, 0.3092], ["O", "18f", 0.0223, 0.2861, 0.2234]], "relaxed_in": "r²SCAN", "starting_structure": "a calculated one, made by putting other elements into a structure from the Materials Project or the Crystallography Open Database and relaxing it with the learned potential PET-OMat"}, "values": {"electron_mass_mₑ": 0.51, "electron_masses_by_direction_mₑ": {"in the ab plane": 0.51, "along c": 0.53}, "electron_density_of_states_mass_mₑ": 0.51, "effective_density_of_conduction_states_at_300_K_per_cm3": 9e+18, "conduction_bottom_at": "Γ", "distance_to_the_next_conduction_band_eV": 0.6, "hole_mass_mₑ": 6.2, "hole_masses_by_direction_mₑ": {"in the ab plane": 6.2, "along c": 6.2}, "hole_density_of_states_mass_mₑ": 11, "effective_density_of_valence_states_at_300_K_per_cm3": 9.7e+20, "valence_top_at": "Γ", "distance_to_the_next_valence_band_eV": 0.0}, "ground_state": {"method": "r²SCAN", "program": "dft", "energy_above_hull_meV_per_atom": 0, "magnetic_order": "none"}, "notes_on_the_results": {"notes": ["Two bands meet at the valence top, to within 5 meV."]}, "run_times": {"this_property": ["r²SCAN single point with band energies (12 atoms, 64 k-points, bands at 56 k-points): 15 s on 4 vCPUs (Intel Xeon).", "r²SCAN single point with band energies, 4 runs (12 atoms, 64 k-points): from 11 s to 13 s (both of those: bands at 320 k-points) on 16 vCPUs, summing to 49 s.", "BoltzTraP2, band interpolation and Boltzmann transport (12 atoms, 6 bands, 428 irreducible k-points): 7 s on 4 vCPUs (AMD EPYC).", "Together these used 15 vCPU-minutes."]}}